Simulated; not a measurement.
{"series": "Core levels of GaN(0001)", "what_changes": "how the surface is ended", "about": "These values are gathered from the members' own records, and the series may have further members that aren't given here. A pair of members is compared in the methods that have both. The methods disagree on it if two put it in opposite orders, each by more than any stated margin, and it's otherwise too close to tell if one is within that margin. Signs are counted likewise. A percentage is null where the mean size is within the margin. Agreement between methods doesn't show that they're right.", "quantities": [{"quantity": "shift from the substrate's own line, of a top atom of the substrate's cation, metal or semiconductor, in eV", "methods_and_checks": ["Plane-wave PAW DFT in VASP 6.6.1, as the difference of total energies with and without a core hole, corrected on a surface for the hole's periodic images. Each functional takes the same structure, which r²SCAN+rVV10 in our DFT code relaxed, mostly from a learned potential's proposal. Each element's binding energies are tied to one measured line, so the functionals' agreement on their size shows little, and it's their changes between members that test them. The runs have a frozen core, and on our test molecules r²SCAN's 2p shifts of Al, Si, P and S were on average 6 to 7% larger than all-electron PySCF's, by up to 0.6 eV, and some metals' were off by as large a share or more. A small shift whose initial- and final-state parts nearly cancel can be off by a larger one. A member with unlike atoms of an element gives the sort that its note names. Unless the quantity names an element, that atom can be of another element from one member to the next, as the one that binds comes first. Outside metals each face has its own zero, its vacuum level, so a change of binding energy between faces includes that of their potentials, and spectra wouldn't show it as it stands. Members can differ in their site and coverage, and their own records have the known errors."], "members": [{"member": "GaN(0001), with three Cl for every four top Ga atoms", "note": "2p3/2 of Ga bonded to 3 N and Cl; its own record has a doubt; its sort is unchecked against measurements. Its polar slab has a field that, by a PBEsol test of one ending, lowers the top's lines against the substrate's own by roughly 0.2 eV, which can be most of a shift.", "r²SCAN": 0.41, "HSE06": 0.43, "PBEsol": 0.37}, {"member": "GaN(0001), with three F for every four top Ga atoms", "note": "2p3/2 of Ga bonded to 3 N and 2 F; its own record has a doubt; its sort is unchecked against measurements. Its polar slab has a field that, by a PBEsol test of one ending, lowers the top's lines against the substrate's own by roughly 0.2 eV, which can be most of a shift.", "r²SCAN": 0.72, "HSE06": 0.78, "PBEsol": 0.63}, {"member": "GaN(0001), with H on three in four of the top Ga atoms", "note": "2p3/2 of Ga bonded to H and 3 N; its own record has a doubt; its sort is unchecked against measurements. Its polar slab has a field that, by a PBEsol test of one ending, lowers the top's lines against the substrate's own by roughly 0.2 eV, which can be most of a shift.", "r²SCAN": -0.33, "HSE06": -0.36, "PBEsol": -0.32}, {"member": "GaN(0001), with NH₂ on three in four of the top Ga atoms and NH₃ on the rest", "note": "2p3/2 of Ga bonded to 4 N; its own record has a doubt; its sort is unchecked against measurements. Its polar slab has a field that, by a PBEsol test of one ending, lowers the top's lines against the substrate's own by roughly 0.2 eV, which can be most of a shift.", "r²SCAN": -0.08, "HSE06": -0.09, "PBEsol": -0.07}, {"member": "GaN(0001), with OH on three in four of the top Ga atoms and H₂O on the rest", "note": "2p3/2 of Ga bonded to O and 3 N; its own record has a doubt; its sort is unchecked against measurements. Its polar slab has a field that, by a PBEsol test of one ending, lowers the top's lines against the substrate's own by roughly 0.2 eV, which can be most of a shift.", "r²SCAN": -0.06, "HSE06": -0.06, "PBEsol": -0.05}], "agreement": {"margin": 0.1, "all methods": {"on_each_member's_sign": {"agree": 3, "disagree": 0, "too_close_to_tell": 2}, "on_each_pair's_order": {"agree": 9, "disagree": 0, "too_close_to_tell": 1}}, "HSE06 against r²SCAN": {"on_each_member's_sign": {"agree": 3, "disagree": 0, "too_close_to_tell": 2}, "on_each_pair's_order": {"agree": 9, "disagree": 0, "too_close_to_tell": 1}, "mean_difference": 0.008, "mean_absolute_difference_as_percent_of_the_mean_size": 7.5, "mean_absolute_difference_in_changes_between_members_as_percent_of_their_mean_size": 8.1}, "PBEsol against r²SCAN": {"on_each_member's_sign": {"agree": 3, "disagree": 0, "too_close_to_tell": 2}, "on_each_pair's_order": {"agree": 9, "disagree": 0, "too_close_to_tell": 1}, "mean_difference": -0.02, "mean_absolute_difference_as_percent_of_the_mean_size": 10.0, "mean_absolute_difference_in_changes_between_members_as_percent_of_their_mean_size": 9.7}}}, {"quantity": "shift from the substrate's own line, of a top atom of the substrate's anion, in eV", "methods_and_checks": ["Plane-wave PAW DFT in VASP 6.6.1, as the difference of total energies with and without a core hole, corrected on a surface for the hole's periodic images. Each functional takes the same structure, which r²SCAN+rVV10 in our DFT code relaxed, mostly from a learned potential's proposal. Each element's binding energies are tied to one measured line, so the functionals' agreement on their size shows little, and it's their changes between members that test them. The runs have a frozen core, and on our test molecules r²SCAN's 2p shifts of Al, Si, P and S were on average 6 to 7% larger than all-electron PySCF's, by up to 0.6 eV, and some metals' were off by as large a share or more. A small shift whose initial- and final-state parts nearly cancel can be off by a larger one. A member with unlike atoms of an element gives the sort that its note names. Unless the quantity names an element, that atom can be of another element from one member to the next, as the one that binds comes first. Outside metals each face has its own zero, its vacuum level, so a change of binding energy between faces includes that of their potentials, and spectra wouldn't show it as it stands. Members can differ in their site and coverage, and their own records have the known errors."], "members": [{"member": "GaN(0001), with three Cl for every four top Ga atoms", "note": "1s of N bonded to 4 Ga; its own record has a doubt; its sort is unchecked against measurements. Its polar slab has a field that, by a PBEsol test of one ending, lowers the top's lines against the substrate's own by roughly 0.2 eV, which can be most of a shift.", "r²SCAN": -0.05, "HSE06": -0.07, "PBEsol": -0.05}, {"member": "GaN(0001), with three F for every four top Ga atoms", "note": "1s of N bonded to 4 Ga; the mean of 5 at -0.34 and 7 at 0.05 in r²SCAN; its own record has a doubt; its sort is unchecked against measurements. Its polar slab has a field that, by a PBEsol test of one ending, lowers the top's lines against the substrate's own by roughly 0.2 eV, which can be most of a shift.", "r²SCAN": -0.11, "HSE06": -0.1, "PBEsol": -0.11}, {"member": "GaN(0001), with H on three in four of the top Ga atoms", "note": "1s of N bonded to 4 Ga; the mean of 3 at -0.40 and 9 at -0.03 in r²SCAN; its own record has a doubt; its sort is unchecked against measurements. Its polar slab has a field that, by a PBEsol test of one ending, lowers the top's lines against the substrate's own by roughly 0.2 eV, which can be most of a shift.", "r²SCAN": -0.12, "HSE06": -0.12, "PBEsol": -0.11}, {"member": "GaN(0001), with NH₂ on three in four of the top Ga atoms and NH₃ on the rest", "note": "1s of N bonded to 2 H and Ga; its own record has a doubt; its sort is unchecked against measurements. Its polar slab has a field that, by a PBEsol test of one ending, lowers the top's lines against the substrate's own by roughly 0.2 eV, which can be most of a shift.", "r²SCAN": 0.92, "HSE06": 0.84, "PBEsol": 0.76}, {"member": "GaN(0001), with OH on three in four of the top Ga atoms and H₂O on the rest", "note": "1s of N bonded to 4 Ga; its own record has a doubt; its sort is unchecked against measurements. Its polar slab has a field that, by a PBEsol test of one ending, lowers the top's lines against the substrate's own by roughly 0.2 eV, which can be most of a shift.", "r²SCAN": 0.02, "HSE06": 0.02, "PBEsol": 0.02}], "agreement": {"margin": 0.1, "all methods": {"on_each_member's_sign": {"agree": 2, "disagree": 0, "too_close_to_tell": 3}, "on_each_pair's_order": {"agree": 6, "disagree": 0, "too_close_to_tell": 4}}, "HSE06 against r²SCAN": {"on_each_member's_sign": {"agree": 2, "disagree": 0, "too_close_to_tell": 3}, "on_each_pair's_order": {"agree": 6, "disagree": 0, "too_close_to_tell": 4}, "mean_difference": -0.018, "mean_absolute_difference_as_percent_of_the_mean_size": 9.0, "mean_absolute_difference_in_changes_between_members_as_percent_of_their_mean_size": 9.0}, "PBEsol against r²SCAN": {"on_each_member's_sign": {"agree": 3, "disagree": 0, "too_close_to_tell": 2}, "on_each_pair's_order": {"agree": 6, "disagree": 0, "too_close_to_tell": 4}, "mean_difference": -0.03, "mean_absolute_difference_as_percent_of_the_mean_size": 13.9, "mean_absolute_difference_in_changes_between_members_as_percent_of_their_mean_size": 15.4}}}]}